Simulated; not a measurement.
{"formula": "NaLiIn2Cl4", "space_group": "P1", "property": "spin–orbit splittings at the band edges", "method": {"name": "r²SCAN with spin–orbit coupling", "program": "dft", "known_error": "In our tests on 11 semiconductors with no atom heavier than tellurium, r²SCAN's split-off energies were typically 5% under the measured ones (in Carrier and Wei, arXiv:cond-mat/0403409), while its gaps are usually too narrow, and its spin splittings have had only one test against measurement (Sakano et al., arXiv:1205.3005)."}, "notes": ["The bands, and so the gap, were made self-consistent with spin–orbit coupling, with no atom moved.", "Coordinates of k are in the reciprocal axes of the conventional cell.", "The remaining notes are on the crystal's structure and ground state.", "The gap of a halide in r²SCAN+rVV10 is typically 25 to 35% too narrow, by our tests."], "values": {"r²SCAN_gap_without_the_coupling_eV": 1.58, "r²SCAN_gap_with_the_coupling_eV": 1.56, "valence_top_at": "zone-boundary point k = (0.5, 0, −0.5)", "conduction_bottom_at": "zone-boundary point k = (0.5, 0, −0.5)", "valence_spin_splitting_meV": 0, "valence_spin_splitting_coefficient_α_eV_Å": "under 0.05", "conduction_spin_splitting_meV": 2, "conduction_spin_splitting_coefficient_α_eV_Å": 0.08}, "structure": {"cell": {"a": 6.224, "b": 6.687, "c": 6.322, "alpha": 61.79, "beta": 82.06, "gamma": 63.04}, "sites": [["Na", "1a", 0, 0, 0], ["Li", "1a", 0.2103, 0.495, 0.74], ["In", "1a", 0.575, 0.0024, 0.5102], ["In", "1a", 0.7253, 0.4959, 0.3493], ["Cl", "1a", 0.1546, 0.5313, 0.3503], ["Cl", "1a", 0.1728, 0.9011, 0.6289], ["Cl", "1a", 0.5184, 0.0673, 0.9337], ["Cl", "1a", 0.8563, 0.4676, 0.9216]], "relaxed_in": "r²SCAN+rVV10", "starting_structure": "a calculated one from the Alexandria database"}, "ground_state": {"method": "r²SCAN+rVV10", "program": "dft", "energy_above_hull_meV_per_atom": 63, "magnetic_order": "none"}, "notes_on_the_results": {"notes": ["Without the coupling, neither edge is a threefold level that lies clear of the other bands, so no split-off energy is given.", "Spins at the valence edge: the band's two branches lie within 1 meV of each other. Near the zone-boundary point k = (0.5, 0, −0.5) they have no splitting that is linear in k, or one with a coefficient under 0.05 eV Å. The fit gives about 0.034, which is too small to be resolved here.", "Spins at the conduction edge: the band's two branches lie 1.5 meV apart. The edge lies 0.012 Å⁻¹ from the zone-boundary point k = (0.5, 0, −0.5), where time reversal makes them meet, and under 1 meV lower than the band there. Near that point they part by 2αk, with a linear coefficient α of 0.08 eV Å roughly along [1 −2 2], under 0.05 roughly along [1 −3 −3], and next to nothing at right angles to both. The spins mix Rashba's pattern with Dresselhaus's. Their component along any one axis makes up at most 85% of their squared length, with each direction of k weighted by its splitting squared. Rashba's pattern makes up 39% of the spins' squared length, with the same weights."]}, "run_times": {"this_property": ["r²SCAN single point (8 atoms, 48 k-points): 11 s on 4 vCPUs (Intel Xeon).", "r²SCAN single point (8 atoms, 210 k-points): 8 s on 16 vCPUs (Intel Xeon).", "r²SCAN single point with band energies (8 atoms, 48 k-points, bands at 197 k-points): 6 s on 16 vCPUs (AMD EPYC).", "r²SCAN single point with band energies (8 atoms, 48 k-points, bands at 22 k-points): 14 s on 4 vCPUs (Intel Xeon).", "r²SCAN+SOC single point with band energies (8 atoms, 48 k-points, with a search for the band edges over many further k-points): 28 s on 16 vCPUs (Intel Xeon).", "Together these used 13 vCPU-minutes."]}}